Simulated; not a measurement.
{"formula": "Na5Fe3F14", "space_group": "P2_1/c", "property": "a calculation that gave no result", "of": {"calculation": "magnetocrystalline anisotropy", "settings": {"functional": "r2SCAN", "self-consistent": false}}, "method": {"name": "magnetocrystalline anisotropy, for the crystal as relaxed in r²SCAN+U (U = 2.5 eV on Fe)", "program": "dft"}, "notes": ["The remaining notes are on the crystal's structure and ground state.", "In our tests on five chlorides and bromides, the gap in r²SCAN with a U was up to 1.5 eV too narrow. We have tested no fluoride, whose gap may be several eV too narrow.", "r²SCAN+U can choose the wrong magnetic order, or give one to a crystal that really has none."], "caution": "The crystal's structure or ground state is in some doubt; see the notes after the results.", "structure": {"cell": {"a": 7.385, "b": 7.293, "c": 12.623, "beta": 124.91}, "sites": [["Na", "2a", 0, 0, 0], ["Na", "4e", 0.0086, 0.2403, 0.735], ["Na", "4e", 0.4942, 0.6913, 0.2517], ["Fe", "2b", 0.5, 0, 0], ["Fe", "2c", 0, 0, 0.5], ["Fe", "2d", 0.5, 0, 0.5], ["F", "4e", 0.1145, 0.6557, 0.1479], ["F", "4e", 0.1455, 0.2138, 0.6063], ["F", "4e", 0.1811, 0.005, 0.8832], ["F", "4e", 0.2525, 0.5789, 0.0007], ["F", "4e", 0.3052, 0.0601, 0.3224], ["F", "4e", 0.4556, 0.5688, 0.6308], ["F", "4e", 0.4927, 0.2524, 0.0551]], "relaxed_in": "r²SCAN+U (U = 2.5 eV on Fe)", "starting_structure": "a measured one from the Crystallography Open Database"}, "ground_state": {"method": "r²SCAN+U", "program": "dft", "energy_above_hull_meV_per_atom": 9, "magnetic_order": "ferrimagnetic", "kind_of_order_is_decided_in_this_method": false}, "notes_on_the_results": {"notes": ["The anisotropy is not settled, since the spins' response to spin–orbit coupling comes out unstable. An unstable response may be the method's fault, or the calculated collinear order may be no minimum.", "The remaining notes are on the crystal's structure and ground state.", "The magnetic order is undecided, since the lowest states are too close to rank with confidence."]}, "run_times": {"this_calculation": ["r²SCAN single point with force-theorem magnetic anisotropy, stopped by an error, 3 runs (44 atoms, 18 k-points, spin-polarised): 48 s to 2.1 min each on 16 vCPUs (AMD EPYC), summing to 4.6 min."]}}